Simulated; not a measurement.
{"formula": "V6WAl", "space_group": "Amm2", "property": "relaxed structure and formation energy", "method": {"name": "r²SCAN", "program": "dft", "known_error": "On magnetic metals in our tests, it missed measured formation enthalpies by 0.08 eV per atom and volumes by 2% on average. Its competing phases and elements may have used any of our builds. Put on one zero, their energies agreed within 0.13 meV per atom in nine of ten, but about one magnetic run in fifty ended in another state."}, "notes": ["A learned potential took the relaxation's first steps, and DFT finished it. No distortion of lower symmetry was looked for, except any that an order of spins or orbitals brings, so the crystal may be unstable against one.", "The values with spin–orbit coupling rest on a further run, with no atom moved and the spins started along c. All the others leave it out.", "The hull is built from a list of measured and predicted phases of these elements, in the same method. Most of those were relaxed by a learned potential and then loosely by DFT, which in a few left the potential's cell as it was.", "In our tests the cohesive energies of 22 transition metals missed by 0.4 eV per atom on average, and a compound carries its elements' errors in proportion.", "The states at the Fermi level are averaged over about 0.1 eV.", "A label such as V1 counts that element's sites, in the structure's order.", "The formation energy is relative to bcc V, bcc W and fcc Al.", "Our list of phases has no other structure of this formula, so none was compared."], "caution": "Some of these results are doubtful; see the notes after them.", "structure": {"cell": {"a": 4.228, "b": 6.063, "c": 8.588}, "sites": [["V", "2a", 0, 0, 0], ["V", "2b", 0.5, 0, 0.256], ["V", "4d", 0, 0.2286, 0.2575], ["V", "4e", 0.5, 0.2471, 0.0073], ["W", "2a", 0, 0, 0.5164], ["Al", "2b", 0.5, 0, 0.7571]], "relaxed_in": "r²SCAN", "before_relaxation": {"source": "a calculated one from the Alexandria database", "space_group": "Amm2", "cell": {"a": 4.251, "b": 6.108, "c": 8.614}, "sites": [["V", "2a", 0, 0, 0], ["V", "2b", 0.5, 0, 0.2561], ["V", "4d", 0, 0.2294, 0.2573], ["V", "4e", 0.5, 0.2466, 0.0075], ["W", "2a", 0, 0, 0.5164], ["Al", "2b", 0.5, 0, 0.7571]]}}, "values": {"formation_energy_eV_per_atom": -0.115, "energy_above_hull_meV_per_atom": 48, "cohesive_energy_eV_per_atom": 5.06, "band_gap_eV": 0.0, "states_at_fermi_level_per_eV_per_atom": 1.21, "unenhanced_sommerfeld_coefficient_mJ_per_K2_per_mol_of_atoms": 2.84, "density_g_per_cm3": 7.79, "volume_Å3_per_atom": 13.76, "magnetic_order": "ferromagnetic", "kind_of_order_is_decided_in_this_method": false, "net_moment_μB_per_formula_unit": 0.62, "formation_energy_with_spin_orbit_eV_per_atom": -0.112, "band_gap_with_spin_orbit_eV": 0.0, "dimensions_of_bonding": 3, "is_polar": true, "nearest_neighbours_Å": {"V–V": 2.53, "V–W": 2.61, "V–Al": 2.62}, "neighbours": {"V1": "10 V (8 at 2.59 to 2.65 and 2 at 3.05 Å), 2 Al at 2.97 Å and 2 W at 3.03 Å", "V2": "10 V (8 at 2.53 to 2.65 and 2 at 3.05 Å), 2 Al at 3.03 Å and 2 W at 3.08 Å", "V3": "10 V at 2.53 to 3.29 Å, 2 W at 2.62 and 2.64 Å and 2 Al at 2.68 Å", "V4": "10 V (4 at 2.59 to 2.65 and 6 at 3.00 to 3.07 Å), 2 W at 2.61 Å and 2 Al at 2.62 and 2.64 Å", "W": "12 V (8 at 2.61 to 2.64 and 4 at 3.03 to 3.08 Å) and 2 Al at 2.96 Å", "Al": "12 V at 2.62 to 3.03 Å and 2 W at 2.96 Å"}, "lowest_mixture_of_other_formulas": [{"formula": "V3Al", "space_group": "Fm-3m", "share_of_atoms": 0.5, "formation_energy_eV_per_atom": -0.278, "structure_is_from": "our own calculations"}, {"formula": "V2W", "space_group": "P-3m1", "share_of_atoms": 0.321, "formation_energy_eV_per_atom": -0.06, "structure_is_from": "Alexandria"}, {"formula": "V9W", "space_group": "P2_1/m", "share_of_atoms": 0.179, "formation_energy_eV_per_atom": -0.027, "structure_is_by_analogy": true}], "energy_above_that_mixture_meV_per_atom": 48}, "notes_on_the_results": {"notes": ["The relaxed crystal is itself among the listed phases, one from Alexandria.", "The magnetic order is undecided, since the lowest states are too close to rank with confidence. DFT often gives a metal weak moments that the real one lacks, so this one's may not be real.", "Its states at the Fermi level have no value with spin–orbit coupling, since the ground state and the further runs with it and without it don't all have the same net moment, which may or may not be the coupling's doing."]}, "run_times": {"relaxation_and_ground_state": ["The learned potential PET-OMat, first guess at the structure, which DFT may not use (8 atoms): 8 s on 4 vCPUs (Intel Xeon).", "r²SCAN single point, 13 runs (8 atoms): from 9 s (288 k-points, light settings) to 50 s (288 k-points, spin-polarised, light settings) on 4 vCPUs (AMD EPYC), summing to 5.6 min.", "r²SCAN single point (8 atoms, 768 k-points, spin-polarised): 21 s on 16 vCPUs (AMD EPYC).", "r²SCAN relaxation (8 atoms, 360 k-points, spin-polarised, 6 steps): 25 s on 16 vCPUs (AMD EPYC).", "r²SCAN single point with band energies (8 atoms, 768 k-points, bands at 346 k-points, spin-polarised): 30 s on 16 vCPUs (AMD EPYC).", "r²SCAN single point with density of states (8 atoms, 216 k-points, 1,728-point k-mesh for the density of states, spin-polarised): 20 s on 16 vCPUs (AMD EPYC).", "r²SCAN+SOC single point with density of states (8 atoms, 216 k-points, 1,728-point k-mesh for the density of states): 59 s on 16 vCPUs (AMD EPYC).", "Together these used 64 vCPU-minutes."]}}